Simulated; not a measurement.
{"formula": "MnCoGe", "space_group": "Pnma", "property": "plasma frequency and Fermi velocity", "method": {"name": "r²SCAN", "program": "The DFT code and BoltzTraP2 26.3.1", "known_error": "In our tests on 28 metals, its plasma frequencies missed the measured ones by 13% in the median and were mostly too high, most of all in the magnets Fe and FeSn, at 1.7 and 2.6 times the measured."}, "notes": ["BoltzTraP2 interpolated the bands from 585 irreducible k-points. The sums over the Fermi surface are at 300 K, without spin–orbit coupling. The plasma frequency is Drude's, unscreened. All electrons are taken to have one mean free path λ, which isn't calculated. Correlations that make electrons heavier are left out.", "These are the figures of the magnetic order that is given, and can change much with that order.", "The remaining notes are on the crystal's structure and ground state.", "A real form can lie above another if it is made at high pressure or temperature. DFT can also misrank two forms, as r²SCAN puts rutile above anatase, and hcp Co above bcc.", "r²SCAN puts the magnetic metals Cr, Fe and Co too low in energy beside many of their compounds, so one that has been made can seem unstable, most of all where that element is among its competing phases.", "r²SCAN can give a metal moments that are too large, or that the real one lacks, and can choose the wrong order.", "r²SCAN's large moments on Mn made several metals' volumes over 5% too large in our tests."], "values": {"plasma_frequency_eV": 2.83, "rms_fermi_velocity_1e5_m_per_s": 5.04, "resistivity_times_mean_free_path_1e-16_ohm_m2": 34.7, "lowest_plasma_frequency_eV": 2.63, "highest_plasma_frequency_eV": 2.93, "resistivity_times_mean_free_path_along_best_axis_1e-16_ohm_m2": 31.4, "resistivity_times_mean_free_path_along_worst_axis_1e-16_ohm_m2": 43.4, "spin_polarisation_of_current_percent": 98}, "structure": {"cell": {"a": 5.903, "b": 3.827, "c": 6.891}, "sites": [["Mn", "4c", 0.0148, 0.25, 0.194], ["Co", "4c", 0.161, 0.25, 0.558], ["Ge", "4c", 0.2707, 0.25, 0.882]], "relaxed_in": "r²SCAN", "starting_structure": "a calculated one from the Materials Project"}, "ground_state": {"method": "r²SCAN", "program": "dft", "energy_above_hull_meV_per_atom": 21, "magnetic_order": "ferromagnetic"}, "notes_on_the_results": {"notes": ["The plasma frequency is 2.93 eV along a, 2.93 along c and 2.63 along b, with a root mean square of 2.83.", "The resistivity times λ is 31.4 × 10⁻¹⁶ Ω m² along c, 31.7 along a and 43.4 along b, with a harmonic mean of 34.7.", "The mean plasma frequency is 2.82 eV for the majority spin and 0.28 eV for the minority spin, which add in squares. In these sums the two spins have 0.14 and 0.01 states per eV and atom, with root-mean-square velocities of 5.22 and 1.77 × 10⁵ m/s. With one relaxation time, the current's spin polarisation is 98%, in favour of the majority spin.", "The remaining notes are on the crystal's structure and ground state.", "The crystal lies 21 meV per atom above another structure of this formula, one built by analogy with a form of MnRhGe, in space group Ima2."]}, "run_times": {"this_property": ["r²SCAN single point with band energies, 6 runs (12 atoms, 540 k-points, spin-polarised): from 76 s (bands at 90 k-points) to 2.2 min (bands at 320 k-points) on 16 vCPUs, summing to 9.9 min.", "BoltzTraP2, band interpolation and Boltzmann transport, 3 runs (12 atoms, 13 bands): from 6 s (90 irreducible k-points) to 8 s (585 irreducible k-points) on 4 vCPUs (AMD EPYC), summing to 22 s.", "Together these used 2.7 vCPU-hours."]}}